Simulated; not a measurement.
{"formula": "Ni3Pt4", "space_group": "R3", "property": "plasma frequency and Fermi velocity", "method": {"name": "r²SCAN", "program": "The DFT code and BoltzTraP2 26.3.1", "known_error": "In our tests on 28 metals, its plasma frequencies missed the measured ones by 13% in the median and were mostly too high, most of all in the magnets Fe and FeSn, at 1.7 and 2.6 times the measured."}, "notes": ["BoltzTraP2 interpolated the bands from 3364 irreducible k-points. The sums over the Fermi surface are at 300 K, without spin–orbit coupling. The plasma frequency is Drude's, unscreened. All electrons are taken to have one mean free path λ, which isn't calculated. Correlations that make electrons heavier are left out.", "These are the figures of the magnetic order that is given, and can change much with that order.", "The remaining notes are on the crystal's structure and ground state.", "r²SCAN can give a metal moments that are too large, or that the real one lacks, and can choose the wrong order."], "values": {"plasma_frequency_eV": 4.34, "rms_fermi_velocity_1e5_m_per_s": 3.15, "resistivity_times_mean_free_path_1e-16_ohm_m2": 10.6, "lowest_plasma_frequency_eV": 4.19, "highest_plasma_frequency_eV": 4.64, "resistivity_times_mean_free_path_along_best_axis_1e-16_ohm_m2": 9.81, "resistivity_times_mean_free_path_along_worst_axis_1e-16_ohm_m2": 11.1, "spin_polarisation_of_current_percent": 43}, "structure": {"cell": {"a": 7.074, "c": 6.581}, "sites": [["Ni", "9b", 0.0479, 0.2365, 0], ["Pt", "3a", 0, 0, 0.3213], ["Pt", "9b", 0.138, 0.7096, 0.3382]], "relaxed_in": "r²SCAN", "starting_structure": "a calculated one from the Alexandria database"}, "ground_state": {"method": "r²SCAN", "program": "dft", "energy_above_hull_meV_per_atom": 47, "magnetic_order": "ferromagnetic"}, "notes_on_the_results": {"notes": ["The plasma frequency is 4.19 eV in the ab plane and 4.64 along c, with a root mean square of 4.34.", "The resistivity times λ is 11.1 × 10⁻¹⁶ Ω m² in the ab plane and 9.81 along c, with a harmonic mean of 10.6.", "The mean plasma frequency is 3.67 eV for the majority spin and 2.33 eV for the minority spin, which add in squares. In these sums the two spins have 0.18 and 0.81 states per eV and atom, with root-mean-square velocities of 6.28 and 1.86 × 10⁵ m/s. With one relaxation time, the current's spin polarisation is 43%, in favour of the majority spin."]}, "run_times": {"this_property": ["r²SCAN single point with band energies, 12 runs (7 atoms, 1,008 k-points, spin-polarised): from 60 s (bands at 422 k-points) to 1.7 min (bands at 561 k-points) on 16 vCPUs (AMD EPYC), summing to 15 min.", "BoltzTraP2, band interpolation and Boltzmann transport, 2 runs (7 atoms, 14 bands): 18 s (422 irreducible k-points) and 34 s (1,192 irreducible k-points) on 4 vCPUs.", "BoltzTraP2, band interpolation and Boltzmann transport (7 atoms, 14 bands, 3,364 irreducible k-points): 39 s on 32 vCPUs (Intel Xeon).", "Together these used 4.5 vCPU-hours."]}}